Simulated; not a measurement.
{"formula": "RbU2O6", "space_group": "Imma", "property": "orbital make-up of the electronic states", "method": {"name": "r²SCAN+U (U = 1 eV on uranium), with Löwdin's projections of the states", "program": "dft", "known_error": "We haven't tested it with a U on an f shell, and without a U another choice of orbitals often changes a share by 10 to 60% of itself, and typically moves a centre by 0.1 eV, or by 0.3 for an early metal's d and 0.7 for a metal's p."}, "notes": ["The DFT code projects the states on free atoms' orbitals, made orthogonal by Löwdin's method, and our own script averages over energy, so counts and shares are approximate.", "A shell's centre is the mean energy of the middle 80% of its filled states, over all its element's atoms, and its marks are the means around their 10% and 90% points. Its count includes its share of the bonds, so a formally empty shell has one too.", "What a shell has below the lowest energy that is counted, as in the 2s bands of N, O and F, is left out, so its count can be short.", "Energies are from the valence-band top, and states are counted down to −12 eV, or −17 for Rb 4p. A shell may have gaps between its marks, so its centre is a mean and needn't be a level. Weight in a distant band can pull a mark far out, and the centre too.", "The U lowers the filled states of the shell that it acts on and raises the empty ones, so these figures depend on its size.", "In reality the 5f states of U are much changed by spin–orbit coupling and by correlation, which are left out, so their figures are only a rough guide.", "The shares of the highest filled and the lowest empty state are means over any states that are degenerate with them. Those within 0.3 eV can differ, since a flatter band nearby can outweigh that state.", "Most metals' empty p shells aren't projected on, so their neighbours' counts and shares take in part of that weight.", "The d shell of U is wide enough to take in part of the neighbours' states, so its weight in the filled states can be too high.", "These states are calculated without spin–orbit coupling, which would split Rb 4p.", "The remaining notes are on the crystal's structure and ground state.", "The ground state's moments on uranium are the spins alone, without the orbital moments that spin–orbit coupling brings. The real moments on uranium, and their order, may be quite different, or they may vanish.", "In our tests on UO₂, CeO₂ and CeF₃, the gap in r²SCAN+U was about 1 to 3 eV too narrow (against the measured gaps in Chen and Kaltsoyannis, J. Phys. Chem. C 126, 11426, 2022; Lukens et al., Chemical Science, 2023; and Itoh et al., Journal of Luminescence, 2009).", "With spin–orbit coupling a gap in r²SCAN+U is usually too narrow, so it needn't be nearer the real one than the gap without.", "r²SCAN+U can choose the wrong magnetic order, or give one to a crystal that really has none.", "With a U, an order of the f orbitals can distort a crystal far more than it really does."], "caution": "The crystal's structure or ground state is in some doubt; see the notes after the results.", "values": {"filled_shells": {"Rb 4p": {"electrons_per_atom": 6.0, "centre_eV": -10.69, "lower_mark_eV": -10.7, "upper_mark_eV": -10.7}, "U 6d": {"electrons_per_atom": 1.6, "centre_eV": -4.0, "lower_mark_eV": -4.9, "upper_mark_eV": -2.7}, "U 5f": {"electrons_per_atom": 2.4, "centre_eV": -2.22, "lower_mark_eV": -3.7, "upper_mark_eV": 0.0}, "O 2p": {"electrons_per_atom": 4.6, "centre_eV": -2.92, "lower_mark_eV": -4.5, "upper_mark_eV": -1.4}}, "shares_within_0.3_eV_of_the_valence_band_top_percent": {"U 5f": 99}, "shares_within_0.3_eV_of_the_conduction_band_bottom_percent": {"U 5f": 99}, "shares_of_the_highest_filled_state_percent": {"U 5f": 99, "O 2p": 1}, "shares_of_the_lowest_empty_state_percent": {"U 5f": 99}}, "structure": {"cell": {"a": 7.847, "b": 7.974, "c": 11.218}, "sites": [["Rb", "4e", 0, 0.25, 0.599], ["U", "4a", 0, 0, 0], ["U", "4c", 0.25, 0.25, 0.25], ["O", "4e", 0, 0.25, 0.3201], ["O", "4e", 0, 0.25, 0.9389], ["O", "16j", 0.1882, 0.0563, 0.1219]], "relaxed_in": "r²SCAN+U (U = 1 eV on uranium)", "starting_structure": "a calculated one from the Alexandria database"}, "ground_state": {"method": "r²SCAN+U", "program": "dft", "energy_above_hull_meV_per_atom": 39, "magnetic_order": "antiferromagnetic"}, "notes_on_the_results": {"notes": ["The highest energy at which Rb 4p holds most of the states is −10.65 eV, and the next band begins 5.30 eV above that.", "The remaining notes are on the crystal's structure and ground state.", "The crystal's relaxation began in space group Fd-3m with 18 atoms in the primitive cell, and didn't keep that symmetry.", "The electrons with a U may settle in several states, and this is the lowest that a search found in this cell."]}, "run_times": {"this_property": ["r²SCAN+U single point with density of states (18 atoms, 5×5×5 k-mesh, 10×10×10 k-mesh for the density of states, spin-polarised): 2.3 min on 16 vCPUs (AMD EPYC)."]}}